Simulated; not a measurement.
{"formula": "Y2NiIr2", "space_group": "C2/c", "property": "Mössbauer parameters", "of": {"nucleus": "193Ir"}, "method": {"name": "r²SCAN", "program": "dft", "known_error": "These runs use's own PAW data, which differ from the ground state's."}, "notes": ["Spin–orbit coupling is left out, which can move the gradients at and beside Ir. In our tests it moved some heavy elements' by next to nothing, and Bi's in Bi₂Se₃ by over half."], "structure": {"cell": {"a": 9.45, "b": 5.348, "c": 7.846, "beta": 104.81}, "sites": [["Y", "8f", 0.1485, 0.139, 0.1514], ["Ni", "4e", 0, 0.6439, 0.25], ["Ir", "8f", 0.1307, 0.3678, 0.504]], "relaxed_in": "r²SCAN", "starting_structure": "a calculated one from the Alexandria database"}, "values": {"sites": {"Ir": {"isomer_shift_mm_per_s": 1.89, "quadrupole_splitting_mm_per_s": -5.35, "Vzz_1e21_V_per_m2": -32.7, "asymmetry": 0.61, "Vzz_axis": "towards a neighbouring Ir"}}}, "ground_state": {"method": "r²SCAN", "program": "dft", "energy_above_hull_meV_per_atom": 86, "magnetic_order": "none"}, "notes_on_the_results": {"notes": ["The parameters are for atoms at rest. Velocities are for the γ ray of 73 keV. The splitting has the sign of eQVzz, for the ground level's tabulated quadrupole moment Q of +751 mb (Stone, IAEA, INDC(NDS)-0833, 2021).", "By Löwdin's projections in the DFT code, Ir's d orbitals hold 8.14 electrons, and dxy + dx²−y² − (dxz + dyz)/2 − dz² is +0.19, with z along the axis of Vzz. These counts move charge from anions to cations, so they compare only between sites with like neighbours, and to about 0.03 electron. A positive imbalance makes Vzz more positive, but uneven p orbitals, which aren't counted, often outweigh it.", "The isomer shift is against Ir metal, from the density at the nucleus by a straight line that is fitted to the measured shifts of 7 sites. So few sites make the known error itself unsure, and five of them are complex ions, which we calculated in salts of our own choice."]}, "run_times": {"this_property": ["r²SCAN single point with electric field gradients (10 atoms, 2,250 k-points): 1.9 min on 16 vCPUs (Intel Xeon).", "r²SCAN single point with electric field gradients on a coarser k-mesh as a check (10 atoms, 1,008 k-points): 2.5 min on 4 vCPUs (Intel Xeon).", "r²SCAN single point (10 atoms, 486 k-points): 30 s on 16 vCPUs (Intel Xeon).", "Together these used 48 vCPU-minutes."]}}